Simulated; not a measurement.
{"formula": "CdGa2O4", "space_group": "Fd-3m", "property": "effective masses", "method": {"name": "r²SCAN without spin–orbit coupling or phonons, as the bare bands' conductivity masses, averaged over each edge's carriers at 300 K", "program": "The DFT code and BoltzTraP2 26.3.1", "known_error": "In our tests against HSE06 with spin–orbit coupling, r²SCAN's mean masses were 8% off for the electrons of 12 semiconductors and 13% off for the holes of nine, which were mostly too light."}, "notes": ["The distance to the next band is the least at one k-point, among the states within 0.1 eV of the edge.", "Coordinates of k are in the reciprocal axes of the conventional cell.", "The remaining notes are on the crystal's structure and ground state.", "The gap of an oxide of Zn, Cd, In or tetravalent Sn in r²SCAN is often half the real one."], "caution": "The crystal's structure or ground state is in some doubt; see the notes after the results.", "structure": {"origin_choice": 2, "cell": {"a": 8.613}, "sites": [["Cd", "8a", 0.125, 0.125, 0.125], ["Ga", "16d", 0.5, 0.5, 0.5], ["O", "32e", 0.2681, 0.2681, 0.2681]], "relaxed_in": "r²SCAN", "starting_structure": "a calculated one from the Materials Project"}, "values": {"electron_mass_mₑ": 0.24, "electron_density_of_states_mass_mₑ": 0.24, "effective_density_of_conduction_states_at_300_K_per_cm3": 2.9e+18, "conduction_bottom_at": "Γ", "distance_to_the_next_conduction_band_eV": 4.21, "hole_mass_mₑ": 1.7, "hole_density_of_states_mass_mₑ": 13, "effective_density_of_valence_states_at_300_K_per_cm3": 1.2e+21, "valence_top_at": "near k = (0.57, 0.57, 0)", "distance_to_the_next_valence_band_eV": 0.0}, "ground_state": {"method": "r²SCAN", "program": "dft", "energy_above_hull_meV_per_atom": 0, "magnetic_order": "none"}, "notes_on_the_results": {"notes": ["The remaining notes are on the crystal's structure and ground state.", "Learned potentials relaxed some other structures of this formula and put them higher, and DFT didn't calculate them, so one may still be lower."]}, "run_times": {"this_property": ["r²SCAN single point with band energies, 2 runs (14 atoms, 4×4×4 k-mesh): 6 s (bands at 20 k-points) and 9 s (bands at 1 k-point) on 4 vCPUs.", "r²SCAN single point with band energies, 5 runs (14 atoms, 4×4×4 k-mesh): from 7 s (bands at 253 k-points) to 16 s (bands at 320 k-points) on 16 vCPUs (AMD EPYC), summing to 48 s.", "BoltzTraP2, band interpolation and Boltzmann transport (14 atoms, 10 bands, 623 irreducible k-points): 20 s on 4 vCPUs (AMD EPYC).", "Together these used 15 vCPU-minutes."]}}